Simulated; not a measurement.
{"formula": "Ag9InGa2", "space_group": "P4/mmm", "property": "plasma frequency and Fermi velocity", "method": {"name": "r²SCAN", "program": "The DFT code and BoltzTraP2 26.3.1", "known_error": "In our tests on 28 metals, its plasma frequencies missed the measured ones by 13% in the median and were mostly too high, most of all in the magnets Fe and FeSn, at 1.7 and 2.6 times the measured."}, "notes": ["BoltzTraP2 interpolated the bands from 1598 irreducible k-points. The sums over the Fermi surface are at 300 K, without spin–orbit coupling. The plasma frequency is Drude's, unscreened. All electrons are taken to have one mean free path λ, which isn't calculated. Correlations that make electrons heavier are left out."], "structure": {"cell": {"a": 4.1, "c": 12.434}, "sites": [["Ag", "1a", 0, 0, 0], ["Ag", "2e", 0, 0.5, 0.5], ["Ag", "2g", 0, 0, 0.3373], ["Ag", "4i", 0, 0.5, 0.174], ["In", "1c", 0.5, 0.5, 0], ["Ga", "2h", 0.5, 0.5, 0.3362]], "relaxed_in": "r²SCAN", "starting_structure": "a calculated one from the Alexandria database"}, "values": {"plasma_frequency_eV": 7.68, "rms_fermi_velocity_1e5_m_per_s": 11.4, "resistivity_times_mean_free_path_1e-16_ohm_m2": 10.0, "lowest_plasma_frequency_eV": 7.52, "highest_plasma_frequency_eV": 7.75, "resistivity_times_mean_free_path_along_best_axis_1e-16_ohm_m2": 9.82, "resistivity_times_mean_free_path_along_worst_axis_1e-16_ohm_m2": 10.4}, "ground_state": {"method": "r²SCAN", "program": "dft", "energy_above_hull_meV_per_atom": 32, "magnetic_order": "none"}, "notes_on_the_results": {"notes": ["The plasma frequency is 7.75 eV in the ab plane and 7.52 along c, with a root mean square of 7.68. On their own k-mesh, these sums have 0.30 states per eV and atom at the Fermi level.", "The resistivity times λ is 9.82 × 10⁻¹⁶ Ω m² in the ab plane and 10.4 along c, with a harmonic mean of 10.0."]}, "run_times": {"this_property": ["r²SCAN single point with band energies (12 atoms, 200 k-points, bands at 50 k-points): 42 s on 4 vCPUs (Intel Xeon).", "r²SCAN single point with band energies, 10 runs (12 atoms, 200 k-points): from 11 s (bands at 243 k-points) to 45 s (bands at 320 k-points) on 16 vCPUs, summing to 4.6 min.", "BoltzTraP2, band interpolation and Boltzmann transport, 5 runs (12 atoms, 9 bands): from 14 s (50 irreducible k-points) to 30 s (1,598 irreducible k-points) on 4 vCPUs (AMD EPYC), summing to 94 s.", "Together these used 83 vCPU-minutes."]}}